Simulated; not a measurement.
{"formula": "HfSi", "space_group": "Pnma", "property": "lattice thermal conductivity", "of": {"temperature_K": 600}, "method": {"name": "the phonons' Boltzmann equation with three-phonon, four-phonon and isotope scattering but none by electrons, and wave-like tunnelling between branches, on forces from r²SCAN", "program": "The DFT code, phono3py 4.13 and FourPhonon 1.3, with our own scripts for the force constants", "known_error": "In our test on six metals, against the lattice's part in published calculations that have the electrons' scattering, three came within 15% and three were about 2 to 4 times too high, and four carbides and nitrides that we checked for their high values were 4 to 9 times too high."}, "notes": ["The conductivity is a mean over directions, for the perfect lattice as it is at 0 K, whether or not that survives to this temperature.", "The force constants were fitted to the forces in 140 randomly displaced supercells, without the long-range forces of Born charges, which need a gap.", "In r²SCAN the crystal has no gap, or one of under 0.1 eV. Heat that electrons carry, which is most of a good metal's, is left out, and so is their scattering of phonons. In our test, InAs, InSb and black phosphorus, whose calculated gaps are under 0.1 eV, came within 13% of their measured conductivities. Cu, TiC and θ-TaN came within 15% of the lattice's part in published calculations that have that scattering, but W was 4 times as high. Al was about 2 to 3.5 times as high as published even without it.", "The strongest bonds set the cubic forces' share, which says little of a loosely held atom.", "The carriers' medians are weighted by the heat that each mode carries, and that of the free path needn't be the product of the other two. These medians follow whichever modes still carry the heat, so more scattering can raise them.", "Branches are counted from the lowest at each wavevector.", "The phonons' mesh has 1,485 wavevectors, and a listed mode's share of the heat is that of all its equivalent wavevectors together. The modes nearest Γ also stand for the longer waves that the mesh misses, so their shares, and those of the lowest frequencies, depend on the mesh. The four-phonon rates are sampled at random, so the lifetime and share of a mode that is scattered mostly that way can be far off.", "The grains' walls are taken to scatter every phonon.", "The heat capacity and the diffusivity too are the vibrations' alone.", "The supercells' electrons are smeared by 0.2 eV, which weakens any anomaly that comes from the Fermi surface.", "Wavevectors q are in the reciprocal axes of the conventional cell.", "The values leave out spin–orbit coupling."], "caution": "The crystal's structure or ground state is in some doubt; see the notes after the results.", "values": {"conductivity_W_per_m_K": 18, "conductivity_by_axis_W_per_m_K": {"a": 16, "b": 20, "c": 16}, "isotopically_pure_conductivity_W_per_m_K": 19, "conductivity_in_100_nm_grains_W_per_m_K": 10, "lattice_thermal_diffusivity_mm2_per_s": 7.5, "isochoric_heat_capacity_MJ_per_m3_K": 2.37, "heat_carriers": {"median_free_path_nm": 73, "median_speed_km_per_s": 2.6, "median_lifetime_ps": 30, "percent_of_heat_capacity_that_carries_half_the_heat": 3.2}, "frequency_below_which_heat_is_carried_cm-1": {"50%": 86, "90%": 129}, "percent_of_heat_by_frequency_cm-1": {"0 to 40": 9, "40 to 60": 13, "60 to 80": 20, "80 to 100": 26, "100 to 120": 16, "120 to 140": 13, "over 140": 2}, "percent_of_heat_by_branch": {"1": 28, "2": 18, "3": 28, "4": 6, "5": 4, "6": 2, "7 to 24": 13}, "modes_that_carry_the_most_heat": [{"branch": 3, "at": "q = (0, 1/15, 1/11)", "equivalent_wavevectors": 4, "frequency_cm-1": 42, "speed_km_per_s": 5.0, "lifetime_ps": 68, "percent_of_heat": 1.4}, {"branch": 3, "at": "q = (1/9, 0, 1/11)", "equivalent_wavevectors": 4, "frequency_cm-1": 42, "speed_km_per_s": 5.2, "lifetime_ps": 65, "percent_of_heat": 1.3}, {"branch": 3, "at": "q = (0, 1/15, 0)", "equivalent_wavevectors": 2, "frequency_cm-1": 29, "speed_km_per_s": 4.8, "lifetime_ps": 100, "percent_of_heat": 1.1}, {"branch": 3, "at": "q = (1/9, 1/15, 1/11)", "equivalent_wavevectors": 8, "frequency_cm-1": 53, "speed_km_per_s": 5.1, "lifetime_ps": 28, "percent_of_heat": 1.0}, {"branch": 3, "at": "q = (0, 0, 1/11)", "equivalent_wavevectors": 2, "frequency_cm-1": 33, "speed_km_per_s": 5.5, "lifetime_ps": 70, "percent_of_heat": 1.0}, {"branch": 3, "at": "q = (1/9, 0, 0)", "equivalent_wavevectors": 2, "frequency_cm-1": 27, "speed_km_per_s": 4.9, "lifetime_ps": 82, "percent_of_heat": 0.8}, {"branch": 3, "at": "q = (1/9, 1/15, 2/11)", "equivalent_wavevectors": 8, "frequency_cm-1": 73, "speed_km_per_s": 4.7, "lifetime_ps": 28, "percent_of_heat": 0.7}, {"branch": 3, "at": "q = (0, 2/15, 1/11)", "equivalent_wavevectors": 4, "frequency_cm-1": 63, "speed_km_per_s": 4.5, "lifetime_ps": 57, "percent_of_heat": 0.7}], "heat_capacity_weighted_anharmonic_linewidth_percent_of_frequency": 0.66, "cubic_forces_at_classical_thermal_displacements_percent_of_harmonic": 17, "four_phonon_percent_of_heat_carrying_phonons_scattering": 16, "tunnelling_percent_of_conductivity": 0}, "structure": {"cell": {"a": 6.872, "b": 3.766, "c": 5.229}, "sites": [["Hf", "4c", 0.1751, 0.25, 0.1256], ["Si", "4c", 0.0433, 0.25, 0.6392]], "relaxed_in": "r²SCAN", "starting_structure": "a measured one from the Crystallography Open Database"}, "ground_state": {"method": "r²SCAN", "program": "dft", "energy_above_hull_meV_per_atom": 0, "magnetic_order": "none"}, "notes_on_the_results": {"notes": ["The conductivity would be 33% higher without four-phonon scattering, and 5% lower in the relaxation-time approximation. The rise without four-phonon scattering is more than those collisions' share suggests, partly since it rests on modes with little other scattering, which are sampled coarsely.", "Our own correction for the longest sound waves, which phono3py's mesh samples poorly, gives 5% of the conductivity.", "A separate calculation of its harmonic spectrum, by frozen waves, found no imaginary mode at its own wavevectors.", "The remaining notes are on the crystal's structure and ground state.", "Learned potentials relaxed some other structures of this formula and put them higher, and DFT didn't calculate them, so one may still be lower."]}, "run_times": {"this_property": ["Drawing of randomly displaced supercells: 1 s on 4 vCPUs (AMD EPYC).", "r²SCAN single point, 144 runs: from 12 s (24 atoms, 42 k-points) to 97 s (40 atoms, 4×4×4 k-mesh) on 16 vCPUs, summing to 1.7 h.", "phono3py and FourPhonon, phonon Boltzmann transport with three-phonon scattering and randomly sampled four-phonon processes, after a fit of force constants to given forces (8 atoms, 1,485 three-phonon q-points): 4.3 min on 16 vCPUs (AMD EPYC).", "Together these used 28 vCPU-hours."]}}